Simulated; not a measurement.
{"subject": "AlN with Si on 6.25% of the Al sites (3.0×10²¹ cm⁻³)", "series": ["Dopants on 6.25% of the Al sites of AlN (3.0×10²¹ cm⁻³)", "Si on Al in AlN"], "host": {"name": "AlN", "space_group": "P6_3mc", "conventional_vectors_ang": {"a": [3.107, 0.0, 0.0], "b": [-1.554, 2.691, 0.0], "c": [0.0, 0.0, 4.979]}, "about": "Its lattice was relaxed beforehand in our DFT code, with r²SCAN.", "conduction_edge_at": "Γ", "valence_edge_at": "Γ"}, "cell": {"about": "One neutral dopant in a periodic cell with the undoped lattice, so the dopants form an ordered array, all of them substitutional, with no pairs, clusters or compensating defects. It doesn't show whether so much can be dissolved, or how much of it would be active in a real sample. In particular, one neutral dopant can't form a negative DX centre by taking another's electron.", "formula": "Al15N16Si", "nearest_dopants_apart_ang": 6.2, "vectors_ang": [[3.107, -5.382, 0.0], [-6.214, 0.0, 0.0], [0.0, 0.0, -9.958]]}, "structure": {"method": "r²SCAN in VASP 6.6.1 (our patched build), on a k-mesh of 4×4×4, shifted off Γ, with our own optimiser. PBEsol first relaxed 6 starts with no symmetry in a cell of 72 atoms: the dopant on its site, with its neighbours moved out or in, with a bond broken in either of two ways, and shaken. r²SCAN then relaxed the lowest few there, each with the symmetry that it nearly had, and the best once more with no symmetry and a bond stretched. The lowest, and up to three others that might be lower at this concentration, were then relaxed in this cell. A form with less symmetry is taken only if it's lower by about 0.03 eV. In r²SCAN, a dopant whose valence differs from the replaced atom's began with a moment, and unless one is given lost it, or was lower without it. A hybrid's own relaxation, which wasn't run, might trap a carrier that this leaves free. On a k-mesh of 6×6×6, shifted off Γ, the best form's forces were large, so it was relaxed again there. The other forms' energies are from before that, on the first mesh.", "site": "Al site, beside 4 N", "point_group": "3m", "keeps_the_site's_symmetry": true, "dopant's_move_ang": 0.02, "bonds_ang": ["N 1.749", "N 1.749", "N 1.749", "N 1.803"], "the_replaced_atom's_bonds_ang": ["N 1.888", "N 1.888", "N 1.888", "N 1.900"], "atoms_near_the_dopant_ang": ["Si 0.000 0.000 0.000", "N 1.432 -0.827 -0.569", "N -1.432 -0.827 -0.569", "N 0.000 1.654 -0.569", "N 0.000 0.000 1.803", "Al 1.540 -0.889 -2.482", "Al -1.540 -0.889 -2.482", "Al 0.000 1.778 -2.482", "Al 1.569 -0.906 2.496", "Al -1.569 -0.906 2.496", "Al 0.000 1.812 2.496", "N 0.000 0.000 -3.101"], "other_forms": [{"energy_over_it_eV": 0.13, "site": "Al site, beside 4 N", "point_group": "m", "keeps_the_site's_symmetry": false, "dopant's_move_ang": 0.21, "bonds_ang": ["N 1.812", "N 1.825", "N 1.825", "N 1.942"], "moment_bohr_magnetons": 0.98}], "notes": ["Another site or form lies close, and the other methods might prefer it."]}, "lattice_strain": {"method": "r²SCAN in VASP 6.6.1 (our patched build): the doped cell's stress, less the undoped cell's and corrected for the plane waves' cutoff and the forces left on its atoms, over the host's stiffness. This is the strain that would free the cell, to first order, averaged over the dopant's orientations. It includes the free carriers' own effect. The bands below are at the undoped lattice, and the gap's further change is the undoped host's under this strain, in r²SCAN.", "known_error": "Against measured lattices, for 17 dopants in Si, Ge, diamond, GaAs, GaSb and two oxides, the median error in the strain over the dopants' density was 0.25 Å³, or 9%, with every sign right, which passed our check. In those oxides, Nb's in SrTiO₃ was 1% too large, and Sn's in In₂O₃ 37% too small. It has no layered host.", "mean_linear_strain_percent": -0.014, "by_axis_percent": {"across c": 0.02, "along c": -0.083}, "linear_strain_over_the_dopants'_density_ang3": -0.05, "gap's_further_change_eV": -0.002}, "bands": {"method": "Each method is a self-consistent run in VASP 6.6.1 (our patched build) on the structure above, with a Gaussian smearing of 0.08 eV and no spin–orbit coupling. Our own script unfolds its orbitals by projecting them on the host's Bloch states. A doped cell's band edge is where most of the weight of the host's edge state has gone, so the dopant's own states may lie in the gap beyond it. Where the dopant splits degenerate states, an edge or valley is the mean of those that fold onto one k-point of the cell. Changes are from the same cell with no dopant, and an edge's own shift is against the mean potential at the cores of the host's atoms beyond the dopant's neighbours. A share on an atom is that of the weight within all the atoms' spheres. Carriers count as free where over half of their orbital (or 35%, if that gives a whole number of them) lies on the host's few states nearest the edge, or nearly all on its nearest dozen, and the edge itself holds some. Two filled orbitals that share one such state evenly count as one. The plane waves reach 430 eV, with the PAW files Al_GW, N_GW and Si_GW.", "known_error": "Which of a dopant's carriers are bound, and its own levels, weren't checked against measurements, and one dopant in a cell can't be a mixture of charge states. Mo on 6.25% of In₂O₃'s In sites has no free electrons here in HSE06, though measured Mo-doped films have 2 to 5×10²⁰ cm⁻³. In our tests on F in ZnO and Al in Si, a cutoff of 620 eV with finer grids moved the meta-GGAs' change of gap, Fermi level and mass by at most 1%. For Al in 54 atoms of Si, a finer k-mesh moved HSE06's by 3%, 1% and under 1%. The array's shape matters. For 147 dopants in two shapes of cell, scaled to one concentration, r²SCAN's change of gap differed by a median of 0.012 eV (28% of it), and for one in ten by over 0.04 eV, or more than its own size.", "HSE06, a screened hybrid": {"k_mesh": "3×3×3, through Γ", "spin": "It was run without spin.", "outcome": "The dopant mixes so strongly with the host's conduction band that its electrons are neither clearly free nor clearly bound, so they are given no number, Fermi level or mass.", "undoped_gap_eV": 5.584, "conduction_edge": {"note": "It isn't well defined, since the dopant spreads its weight over levels that lie well apart.", "split_between": [{"shift_eV": -0.842, "weight_percent": 39}, {"shift_eV": 0.138, "weight_percent": 56}]}, "valence_edge": {"shift_eV": -0.066, "weight_kept_percent": 95, "on_the_dopant_percent": 0.8}}, "r²SCAN, a meta-GGA": {"k_mesh": "6×6×6, shifted off Γ", "spin": "It was run without spin.", "outcome": "The dopant mixes so strongly with the host's conduction band that its electrons are neither clearly free nor clearly bound, so they are given no number, Fermi level or mass.", "undoped_gap_eV": 4.882, "conduction_edge": {"note": "It isn't well defined, since the dopant spreads its weight over levels that lie well apart.", "split_between": [{"shift_eV": -0.63, "weight_percent": 44}, {"shift_eV": 0.178, "weight_percent": 51}]}, "valence_edge": {"shift_eV": -0.064, "weight_kept_percent": 95, "on_the_dopant_percent": 0.8}}, "TASK, a meta-GGA made for band gaps": {"k_mesh": "6×6×6, shifted off Γ", "spin": "It was run without spin.", "outcome": "The dopant mixes so strongly with the host's conduction band that its electrons are neither clearly free nor clearly bound, so they are given no number, Fermi level or mass.", "undoped_gap_eV": 5.876, "conduction_edge": {"note": "It isn't well defined, since the dopant spreads its weight over levels that lie well apart.", "split_between": [{"shift_eV": -0.985, "weight_percent": 32}, {"shift_eV": 0.113, "weight_percent": 61}]}, "valence_edge": {"shift_eV": -0.054, "weight_kept_percent": 95, "on_the_dopant_percent": 0.8}}, "LAK, a meta-GGA made for gaps and bonding": {"k_mesh": "6×6×6, shifted off Γ", "spin": "It was run without spin.", "outcome": "The dopant mixes so strongly with the host's conduction band that its electrons are neither clearly free nor clearly bound, so they are given no number, Fermi level or mass.", "undoped_gap_eV": 5.365, "conduction_edge": {"note": "It isn't well defined, since the dopant spreads its weight over levels that lie well apart.", "split_between": [{"shift_eV": -0.848, "weight_percent": 35}, {"shift_eV": 0.13, "weight_percent": 59}]}, "valence_edge": {"shift_eV": -0.056, "weight_kept_percent": 95, "on_the_dopant_percent": 0.8}}}, "run_times": ["PBEsol relaxation of a doped cell in VASP, 6 runs (72 atoms): 135 to 221 s each on 8 vCPUs (AMD EPYC, Intel Xeon).", "r²SCAN relaxation of a doped cell in VASP, 3 runs (72 atoms): 286 to 2,501 s each on 32 vCPUs (AMD EPYC, Intel Xeon).", "r²SCAN relaxation of a doped cell in VASP, 2 runs (32 atoms): 342 to 667 s each on 16 vCPUs (Intel Xeon).", "r²SCAN relaxation of a doped cell in VASP (32 atoms): 455 s on 8 vCPUs (AMD EPYC).", "r²SCAN bands of the doped cell in VASP, 2 runs (32 atoms): 158 to 175 s each on 16 vCPUs (AMD EPYC, Intel Xeon).", "r²SCAN stress of the doped cell in VASP, 2 runs (32 atoms): 711 to 846 s each on 8 vCPUs (AMD EPYC, Intel Xeon).", "r²SCAN stress of the undoped cell in VASP (32 atoms): 405 s on 8 vCPUs (AMD EPYC).", "r²SCAN bands of the undoped cell in VASP (32 atoms): 327 s on 16 vCPUs (AMD EPYC).", "TASK bands of the doped cell in VASP (32 atoms): 198 s on 16 vCPUs (Intel Xeon).", "TASK bands of the undoped cell in VASP (32 atoms): 179 s on 16 vCPUs (AMD EPYC).", "LAK bands of the doped cell in VASP (32 atoms): 181 s on 16 vCPUs (AMD EPYC).", "LAK bands of the undoped cell in VASP (32 atoms): 255 s on 16 vCPUs (AMD EPYC).", "HSE06 bands of the doped cell in VASP (32 atoms): 622 s on 32 vCPUs (Intel Xeon).", "HSE06 bands of the undoped cell in VASP (32 atoms): 705 s on 32 vCPUs (AMD EPYC)."]}